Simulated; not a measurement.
{"formula": "CaMgB12", "space_group": "P4/mmm", "property": "refractive index and optical absorption", "method": {"name": "r²SCAN by independent particles, moved to HSE06's gap, without excitons, local fields, phonons or spin–orbit coupling", "program": "dft", "known_error": "In our tests on 54 crystals with direct gaps over 1.2 eV, it missed the refractive index measured below the gap by 3% on average, while Abbe numbers were about a quarter too high, and absorption near the edge was often only half the measured."}, "caution": "Some of these results are doubtful; see the notes after them.", "structure": {"cell": {"a": 4.118, "c": 8.231}, "sites": [["Ca", "1a", 0, 0, 0], ["Mg", "1b", 0, 0, 0.5], ["B", "2h", 0.5, 0.5, 0.1016], ["B", "2h", 0.5, 0.5, 0.4001], ["B", "8t", 0.2015, 0.5, 0.2517]], "relaxed_in": "r²SCAN", "starting_structure": "a calculated one from the Alexandria database"}, "values": {"refractive_index_at_long_wavelengths": 2.81, "electronic_permittivity": 7.89, "refractive_index_at_589_nm": 3.06, "birefringence_at_long_wavelengths": 0.001, "birefringence_at_589_nm": 0.0, "abbe_number": null, "onset_of_direct_absorption_at_1_per_μm_eV": 2.53, "onset_above_band_gap_eV": 1.79, "onset_of_direct_absorption_at_10_per_μm_eV": 3.31, "direct_absorption_at_589_nm_per_μm": 0.27, "efficiency_of_an_ideal_solar_cell_0.5_μm_thick_by_direct_absorption_percent": 4.1}, "ground_state": {"method": "r²SCAN", "program": "dft", "energy_above_hull_meV_per_atom": 64, "magnetic_order": "none"}, "notes_on_the_results": {"notes": ["Every transition is moved up by 0.44 eV, which makes the least direct gap 0.74 eV, as in HSE06. That is also its band gap.", "The transition across r²SCAN's least direct gap, at Γ, is forbidden or nearly so: its Kane energy 2|p|²/m is under 0.01 eV. The first transition at that point whose mean Kane energy is 1 eV or more lies 2.82 eV higher.", "Direct absorption that is under 1 per μm, but can still matter in a thick piece, begins at the least direct gap of 0.74 eV.", "Some polarisation reaches 1 per μm at 2.51 eV, and at 2.60 eV all of them do, a spread of 0.09 eV. By axis, it is first reached at 2.51 eV across c and 2.60 eV along c.", "Up to 8 eV, the mean ε₂, smoothed by 0.1 eV, has a peak of 13 at 4.5 eV.", "Light of 589 nm lies above the direct gap, so the index there is the real part of a complex one, which we haven't tested and which can change fast with the wavelength. The index rises by 0.2406 from 656 to 486 nm, for an Abbe number of 8.6, which doesn't count, since the crystal absorbs at or near those wavelengths.", "Sunlight (AM1.5G) offers 58.2 mA/cm² above the band gap of 0.74 eV, of which a film 500 nm thick on a mirror, with no reflection at its front, absorbs 10.6. With only the radiative loss of a perfect absorber with that gap, a film's efficiency would be 4.1%. That is as uncertain as the absorption near the edge.", "The shift exceeds the gap that it corrects, so the strength of the absorption near the edge is uncertain.", "The onsets share the error of HSE06's gap. In our tests on 27 semiconductors to which it gave under 1 eV, HSE06 missed the measured gap by 0.2 eV on average.", "The remaining notes are on the crystal's structure and ground state.", "In r²SCAN, a gap as narrow as this crystal's is often half the real one, or less."]}, "run_times": {"this_property": ["HSE06 single point with band energies (14 atoms, 128 k-points, bands at 1 k-point): 11 s on 16 vCPUs (AMD EPYC).", "r²SCAN single point with independent-particle optics (14 atoms, 216 k-points, 68 bands, k·p interpolation between the k-points): 36 s on 4 vCPUs (AMD EPYC).", "r²SCAN single point with independent-particle optics (14 atoms, 216 k-points, 1 k-point for the optics, 22 empty bands): 9 s on 4 vCPUs (AMD EPYC).", "Together these used 5.9 vCPU-minutes."]}}